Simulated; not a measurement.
{"formula": "Hf3TiIn", "space_group": "Cmcm", "property": "Bader charges", "method": {"name": "r²SCAN, with Bader's analysis of the density", "program": "our DFT code", "known_error": "In our tests on over 100 crystals, our DFT code's and VASP's mean charges of an element differed by 0.01 e in the median, and by about 0.3 e at most, in perchlorates, where our DFT code's match a calculation with all the electrons."}, "notes": ["Sites are numbered by element in the order of the structure's list, and are given only where an element's atoms differ by 0.05 e or more.", "A Bader charge is not an oxidation state: in a salt it's usually smaller, and in an alloy it also counts how the atoms share the space.", "Our own script averages the atoms' charges, and gives any maximum of the density on a bond between two like atoms of a non-metal or metalloid to those atoms.", "Electrons between the atoms, as in an electride, count as an atom's unless the density has a maximum there.", "The values leave out spin–orbit coupling."], "structure": {"cell": {"a": 4.16, "b": 22.954, "c": 4.395}, "sites": [["Hf", "4c", 0, 0.0501, 0.25], ["Hf", "4c", 0, 0.6585, 0.25], ["Hf", "4c", 0, 0.8443, 0.25], ["Ti", "4c", 0, 0.2524, 0.25], ["In", "4c", 0, 0.4445, 0.25]], "relaxed_in": "r²SCAN", "starting_structure": "a calculated one from the Alexandria database"}, "values": {"mean_charges_e": {"Hf": 0.21, "Ti": 0.53, "In": -1.17}, "charges_of_unlike_sites_e": {"Hf1": 0.66, "Hf2": -0.12, "Hf3": 0.1}, "mean_basin_volumes_Å3": {"Hf": 21.2, "Ti": 14.9, "In": 26.3}}, "ground_state": {"method": "r²SCAN", "program": "our DFT code", "energy_above_hull_meV_per_atom": 56, "magnetic_order": "none"}, "run_times": {"this_property": ["Our DFT code, r²SCAN single point with Bader charges (10 atoms, 480 k-points): 2.3 min on 4 vCPUs (Intel Xeon)."]}}